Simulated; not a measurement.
{"formula": "BiSe2", "space_group": "C2/m", "property": "relaxed structure and formation energy", "method": {"name": "r²SCAN+rVV10", "program": "dft", "known_error": "On layered crystals in our tests, it missed measured formation enthalpies by 0.08 eV per atom and volumes by 1.9% on average. Its competing phases and elements may have used one too. Put on one zero, their energies agreed within 0.13 meV per atom in nine of ten, but about one magnetic run in fifty ended in another state."}, "notes": ["A learned potential took the relaxation's first steps, and DFT finished it. No distortion of lower symmetry was looked for, except any that an order of spins or orbitals brings, so the crystal may be unstable against one.", "The values with spin–orbit coupling rest on a further run, with no atom moved. All the others leave it out. In our tests on four compounds of Pb, formation energies lay 0.12 eV per atom below measured enthalpies on average without the coupling, and 0.03 below with it.", "The hull is built from a list of measured and predicted phases of these elements, in the same method. Most of those were relaxed by a learned potential and then loosely by DFT, which in a few left the potential's cell as it was.", "Without spin–orbit coupling, which lowers free atoms of Tl, Pb, Bi and Po, the cohesive energy is too high.", "A label such as Bi1 counts that element's sites, in the structure's order.", "The formation energy is relative to rhombohedral Bi and trigonal Se.", "Our list of phases has no other structure of this formula, so none was compared.", "Its two gaps alone don't show whether spin–orbit coupling has inverted the bands.", "Without spin–orbit coupling, the gap in r²SCAN+rVV10 of a compound of Pb, Bi or Po can be far wider than the real one, as it is in PbTe and Bi₂Te₃.", "With spin–orbit coupling a gap in r²SCAN+rVV10 is usually too narrow, unless the bands are inverted, so it needn't be nearer the real one than the gap without."], "values": {"formation_energy_eV_per_atom": -0.35, "energy_above_hull_meV_per_atom": 15, "cohesive_energy_eV_per_atom": 3.0, "band_gap_eV": 0.94, "gap_is_direct": false, "least_direct_gap_eV": 0.99, "density_g_per_cm3": 7.3, "volume_Å3_per_atom": 27.82, "magnetic_order": "none", "formation_energy_with_spin_orbit_eV_per_atom": -0.269, "band_gap_with_spin_orbit_eV": 0.48, "least_direct_gap_with_spin_orbit_eV": 0.65, "dimensions_of_bonding": 2, "is_polar": false, "nearest_neighbours_Å": {"Se–Se": 2.36, "Bi–Se": 2.73}, "neighbours": {"Bi1": "6 Se (5 at 2.73 to 2.96 and 1 at 3.53 Å) [2 more Se at 3.82 Å]", "Bi2": "8 Se (5 at 2.73 to 3.00 and 3 at 3.57 to 3.60 Å) [2 more Se at 4.24 Å]", "Se1": "4 Bi (1 at 2.73, 2 at 2.92 and 1 at 3.53 Å)", "Se2": "5 Bi (1 at 2.73, 2 at 2.96 and 2 at 3.57 Å)", "Se3": "1 Se at 2.36 Å and 2 Bi at 2.95 Å", "Se4": "1 Se at 2.38 Å and 2 Bi at 3.00 Å"}, "lowest_mixture_of_other_formulas": [{"formula": "Bi2Se3", "space_group": "R-3m", "share_of_atoms": 0.833, "formation_energy_eV_per_atom": -0.439, "structure_is_from": "the Materials Project"}, {"formula": "Se", "share_of_atoms": 0.167}], "energy_above_that_mixture_meV_per_atom": 15}, "structure": {"cell": {"a": 16.75, "b": 4.163, "c": 12.066, "beta": 127.47}, "sites": [["Bi", "4i", 0.1102, 0, 0.394], ["Bi", "4i", 0.1987, 0, 0.0944], ["Se", "4i", 0.1552, 0, 0.8367], ["Se", "4i", 0.2895, 0, 0.6558], ["Se", "4i", 0.4152, 0, 0.4567], ["Se", "4i", 0.4636, 0, 0.0592]], "relaxed_in": "r²SCAN+rVV10", "before_relaxation": {"source": "a calculated one from the Materials Project", "space_group": "C2/m", "cell": {"a": 16.795, "b": 4.192, "c": 12.384, "beta": 127.03}, "sites": [["Bi", "4i", 0.114, 0, 0.4049], ["Bi", "4i", 0.1958, 0, 0.0879], ["Se", "4i", 0.1573, 0, 0.8409], ["Se", "4i", 0.2922, 0, 0.6547], ["Se", "4i", 0.4144, 0, 0.4523], ["Se", "4i", 0.464, 0, 0.0582]]}}, "notes_on_the_results": {"notes": ["Through its 6 Se, Bi1 shares edges with 7 Bi, and corners with 5 Bi (Bi–Se–Bi 104 to 147°). Through its 8 Se, Bi2 shares faces with 2 Bi, edges with 5 Bi, and corners with 5 Bi.", "The strongest bonds, judged by their lengths, form layers, and the shortest contact between those is Se–Se at 3.41 Å.", "No moments survive from a start with parallel spins.", "The band gap is indirect, from a point near k = (1, 0.27, −0.48) to a point near k = (0.67, 0, −0.68). The least direct gap lies at a point near k = (0.94, 0.27, −0.54). Here k is in the reciprocal axes of the conventional cell."]}, "run_times": {"relaxation_and_ground_state": ["r²SCAN+rVV10 single point, 2 runs (12 atoms): 8 s (20 k-points) and 19 s (36 k-points, spin-polarised) on 4 vCPUs (AMD EPYC).", "r²SCAN+rVV10 relaxation, 2 runs (12 atoms): 9 s (120 k-points, 2 steps) and 11 s (36 k-points, 8 steps) on 16 vCPUs (AMD EPYC).", "r²SCAN+rVV10 single point with band energies, 4 runs (12 atoms, 36 k-points): from 6 s (bands at 45 k-points) to 9 s (bands at 74 k-points) on 16 vCPUs (AMD EPYC), summing to 30 s.", "r²SCAN+rVV10 single point with band energies (12 atoms, 36 k-points, bands at 15 k-points): 12 s on 4 vCPUs (AMD EPYC).", "r²SCAN+rVV10+SOC single point with band energies, 2 runs (12 atoms, 20 k-points): 14 s (bands at 13 k-points) and 29 s (with a search for the band edges over many further k-points) on 16 vCPUs (AMD EPYC).", "Together these used 27 vCPU-minutes."]}}